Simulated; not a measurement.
{"formula": "RhSbS", "space_group": "P2_13", "property": "orbital make-up of the electronic states", "method": {"name": "r²SCAN, with Löwdin's projections of the states", "program": "our DFT code", "known_error": "In our tests on 61 crystals, our DFT code and VASP agreed within 0.05 eV on a centre and 1 point on a share nine times in ten, but another choice of orbitals often changes a share by 10 to 60% of itself, and typically moves a centre by 0.1 eV, or by 0.3 for an early metal's d and 0.7 for a metal's p."}, "notes": ["Our DFT code projects the states on free atoms' orbitals, made orthogonal by Löwdin's method, and our own script averages over energy, so counts and shares are approximate.", "A shell's centre is the mean energy of the middle 80% of its filled states, over all its element's atoms, and its marks are the means around their 10% and 90% points. Its count includes its share of the bonds, so a formally empty shell has one too.", "Energies are from the valence-band top, and states are counted down to −12 eV, or −17 for Sb 5s, Sb 5p and S 3p. A shell may have gaps between its marks, so its centre is a mean and needn't be a level. Weight in a distant band can pull a mark far out, and the centre too.", "The shares of the highest filled and the lowest empty state are means over any states that are degenerate with them. Those within 0.3 eV can differ, since a flatter band nearby can outweigh that state.", "The rest of the states lies in shells that aren't named, such as most elements' outer s, or in no orbital, as between the atoms. Most metals' empty p shells aren't projected on, so their neighbours' counts and shares take in part of that weight.", "These states are calculated without spin–orbit coupling, which would split Sb 5p."], "caution": "The crystal's structure or ground state is in some doubt; see the notes after the results.", "values": {"filled_shells": {"Rh 4d": {"electrons_per_atom": 8.2, "centre_eV": -2.35, "lower_mark_eV": -4.9, "upper_mark_eV": -1.0}, "Sb 5s": {"electrons_per_atom": 1.6, "centre_eV": -9.03, "lower_mark_eV": -11.2, "upper_mark_eV": -4.5}, "Sb 5p": {"electrons_per_atom": 2.9, "centre_eV": -3.22, "lower_mark_eV": -7.6, "upper_mark_eV": -0.7}, "S 3p": {"electrons_per_atom": 4.5, "centre_eV": -3.85, "lower_mark_eV": -6.4, "upper_mark_eV": -0.9}}, "shares_within_0.3_eV_of_the_valence_band_top_percent": {"S 3p": 36, "Sb 5p": 32, "Rh 4d": 26, "Sb 5s": 1, "the rest": 6}, "shares_within_0.3_eV_of_the_conduction_band_bottom_percent": {"Rh 4d": 51, "S 3p": 17, "Sb 5p": 13, "Sb 5s": 10, "the rest": 8}, "shares_of_the_highest_filled_state_percent": {"S 3p": 40, "Sb 5p": 33, "Rh 4d": 21, "the rest": 5}, "shares_of_the_lowest_empty_state_percent": {"Rh 4d": 58, "S 3p": 16, "Sb 5s": 10, "Sb 5p": 8, "the rest": 8}}, "structure": {"cell": {"a": 6.07}, "sites": [["Rh", "4a", 0.261, 0.261, 0.261], ["Sb", "4a", 0.6296, 0.6296, 0.6296], ["S", "4a", 0.8674, 0.8674, 0.8674]], "relaxed_in": "r²SCAN", "starting_structure": "a calculated one from the Materials Project"}, "ground_state": {"method": "r²SCAN", "program": "our DFT code", "energy_above_hull_meV_per_atom": 0, "magnetic_order": "none"}, "notes_on_the_results": {"notes": ["The remaining notes are on the crystal's structure and ground state.", "Only estimates put some other structures of this formula higher, so one may still be lower. They rest partly on a stored DFT result in VASP's r²SCAN+D3, shifted by a fit to the scale of our DFT code's r²SCAN, and partly on a structure that a learned potential relaxed, and DFT didn't.", "Without spin–orbit coupling, a narrow gap in r²SCAN of a compound of Sb, Te, Hg or Tl can be too wide as well as too narrow."]}, "run_times": {"this_property": ["Our DFT code, r²SCAN single point with density of states (12 atoms, 4×4×4 k-mesh, 9×9×9 k-mesh for the density of states): 13 s on 16 vCPUs (AMD EPYC)."]}}